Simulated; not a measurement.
{"formula": "GaCr3S5", "space_group": "P1", "property": "relaxed structure and formation energy", "method": {"name": "r²SCAN", "program": "dft", "known_error": "On compounds other than oxides and halides in our tests, it missed measured formation enthalpies by 0.06 eV per atom and volumes by 1.6% on average. Its competing phases and elements may have used any of our builds. Put on one zero, their energies agreed within 0.13 meV per atom in nine of ten, but about one magnetic run in fifty ended in another state."}, "notes": ["A learned potential took the relaxation's first steps, and DFT finished it. No distortion of lower symmetry was looked for, except any that an order of spins or orbitals brings, so the crystal may be unstable against one.", "The hull is built from a list of measured and predicted phases of these elements, in the same method. Most of those were relaxed by a learned potential and then loosely by DFT, which in a few left the potential's cell as it was.", "In our tests the cohesive energies of 22 transition metals missed by 0.4 eV per atom on average, and a compound carries its elements' errors in proportion.", "A label such as Ga1 counts that element's sites, in the structure's order.", "r²SCAN can choose the wrong magnetic order, or give one to a crystal that really has none."], "caution": "Some of these results are doubtful; see the notes after them.", "structure": {"cell": {"a": 3.474, "b": 9.839, "c": 10.857, "alpha": 106.14, "beta": 99.16, "gamma": 99.99}, "sites": [["Ga", "1a", 0, 0, 0], ["Ga", "1a", 0.4084, 0.3085, 0.4071], ["Cr", "1a", 0.1941, 0.6491, 0.2005], ["Cr", "1a", 0.4588, 0.3972, 0.9849], ["Cr", "1a", 0.4752, 0.5945, 0.8162], ["Cr", "1a", 0.6972, 0.1546, 0.7037], ["Cr", "1a", 0.9197, 0.7141, 0.5892], ["Cr", "1a", 0.9408, 0.9109, 0.4319], ["S", "1a", 0.0227, 0.3842, 0.1261], ["S", "1a", 0.0582, 0.7634, 0.8207], ["S", "1a", 0.1255, 0.1662, 0.551], ["S", "1a", 0.2696, 0.1454, 0.8565], ["S", "1a", 0.3363, 0.5445, 0.5843], ["S", "1a", 0.3688, 0.9131, 0.2858], ["S", "1a", 0.5152, 0.8942, 0.5973], ["S", "1a", 0.6225, 0.6559, 0.0517], ["S", "1a", 0.7713, 0.6516, 0.3526], ["S", "1a", 0.8818, 0.4141, 0.8143]], "relaxed_in": "r²SCAN", "before_relaxation": {"source": "a guess, made by putting other elements into another crystal's structure, and relaxing or resizing it with learned potentials", "space_group": "C2/m", "cell": {"a": 19.218, "b": 3.502, "c": 12.109, "beta": 122.4}, "sites": [["Ga", "4i", 0.2206, 0, 0.2812], ["Cr", "2a", 0, 0, 0], ["Cr", "2c", 0, 0, 0.5], ["Cr", "4i", 0.3361, 0, 0.1128], ["Cr", "4i", 0.4793, 0, 0.7215], ["S", "4i", 0.0741, 0, 0.8894], ["S", "4i", 0.0949, 0, 0.4231], ["S", "4i", 0.2461, 0, 0.8817], ["S", "4i", 0.4158, 0, 0.8468], ["S", "4i", 0.425, 0, 0.3484]]}}, "values": {"formation_energy_eV_per_atom": -0.893, "energy_above_hull_meV_per_atom": 80, "cohesive_energy_eV_per_atom": 4.01, "band_gap_eV": 0.85, "gap_is_direct": false, "least_direct_gap_eV": 1.04, "density_g_per_cm3": 3.74, "volume_Å3_per_atom": 19.03, "magnetic_order": "ferrimagnetic", "kind_of_order_is_decided_in_this_method": false, "net_moment_μB_per_formula_unit": 3.0, "dimensions_of_bonding": 3, "is_polar": true, "nearest_neighbours_Å": {"Cr–S": 2.33, "Ga–S": 2.57}, "neighbours": {"Ga1 and Ga2": "2 S at 2.57 to 2.65 Å (86 to 87° apart) [more S from 3.43 Å]", "Cr1 and Cr4": "6 S at 2.37 to 2.44 Å [CrS₆ octahedron, angles 85 to 94°]", "Cr2, Cr3, Cr5 and Cr6": "6 S at 2.33 to 2.57 Å and 1 Cr at 2.92 to 3.02 Å [CrS₆ octahedron, angles 83 to 98°]", "S1 and S6": "3 Cr at 2.33 to 2.44 Å", "S2 and S5": "3 Cr at 2.37 to 2.39 Å and 1 Ga at 2.65 Å", "S3 and S4": "3 Cr at 2.40 to 2.42 Å and 1 Ga at 2.57 Å", "S7 and S10": "5 Cr at 2.42 to 2.57 Å", "S8 and S9": "4 Cr at 2.37 to 2.42 Å"}, "shortest_distances_of_other_pairs_Å": {"Ga–Ga": 3.47, "Ga–Cr": 3.88}, "lowest_mixture_of_other_formulas": [{"formula": "GaCr5S8", "space_group": "F-43m", "share_of_atoms": 0.922, "formation_energy_eV_per_atom": -1.005, "structure_is_by_analogy": true}, {"formula": "GaS", "space_group": "P6_3/mmc", "share_of_atoms": 0.058, "formation_energy_eV_per_atom": -0.777, "structure_is_from": "the Materials Project"}, {"formula": "CrGa4", "space_group": "Im-3m", "share_of_atoms": 0.021, "formation_energy_eV_per_atom": -0.105, "structure_is_from": "the Materials Project"}], "energy_above_that_mixture_meV_per_atom": 80}, "notes_on_the_results": {"notes": ["The crystal's relaxation began in space group C2/m with 18 atoms in the primitive cell, and didn't keep that symmetry.", "Through their 6 S, Cr1 and Cr4 each share edges with 6 Cr, and corners with 4 Cr (Cr–S–Cr 129 to 132°). Through their 6 S, Cr2 and Cr6 each share a face with 1 Cr, edges with 6 Cr, and corners with 2 Cr (Cr–S–Cr 132 to 133°). Through their 6 S, Cr3 and Cr5 each share a face with 1 Cr, edges with 4 Cr, and corners with 6 Cr (Cr–S–Cr 129 to 133°). That count leaves out Ga.", "The formation energy is relative to α-Ga, antiferromagnetic bcc Cr and orthorhombic S₈.", "Another structure of this formula, one built by analogy with a form of TlCr₃S₅, in space group C2/m, lies 4 meV per atom above the crystal, which counts as a tie, and has nearly the same volume.", "The magnetic order is undecided, since the order that was lowest in rougher runs has no final run on this structure.", "The pattern of the opposed spins is in doubt, since the order that was lowest in rougher runs seems to lack a change of structure by which the ground state gained.", "The band gap is indirect, from the zone-boundary point k = (0, 0.5, 0) to a point near k = (0.42, 0.24, −0.46). Both edges of the gap belong to the majority spin. The least direct gap within one spin lies at the zone-boundary point k = (0, 0.5, 0). Here k is in the reciprocal axes of the conventional cell.", "Without a U, the gap in r²SCAN of a compound with moments on an open d shell can be several times too narrow."]}, "run_times": {"relaxation_and_ground_state": ["The learned potential PET-OMat, first guess at the structure, which DFT may not use (18 atoms): 11 s on 4 vCPUs (AMD EPYC).", "r²SCAN single point, 2 runs (18 atoms): 22 s (81 k-points, light settings) and 29 s (40 k-points, spin-polarised) on 4 vCPUs (AMD EPYC).", "r²SCAN single point, 62 runs (spin-polarised): from 8 s (18 atoms, 81 k-points, light settings) to 83 s (36 atoms, 96 k-points) on 16 vCPUs, summing to 20 min.", "r²SCAN relaxation, 20 runs (spin-polarised): from 19 s (18 atoms, 135 k-points, 2 steps) to 86 s (36 atoms, 36 k-points, 6 steps) on 16 vCPUs, summing to 13 min.", "r²SCAN single point with band energies, 3 runs (18 atoms, 132 k-points, spin-polarised): from 35 s (bands at 15 k-points) to 74 s (bands at 199 k-points) on 16 vCPUs (AMD EPYC), summing to 2.5 min.", "Together these used 9.6 vCPU-hours."]}}